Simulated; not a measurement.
{"formula": "Y3Co7Cu2", "space_group": "R-3m", "property": "relaxed structure and formation energy", "method": {"name": "r²SCAN", "program": "dft", "known_error": "On magnetic metals in our tests, it missed measured formation enthalpies by 0.08 eV per atom and volumes by 2% on average. Its competing phases and elements may have used any of our builds. Put on one zero, their energies agreed within 0.13 meV per atom in nine of ten, but about one magnetic run in fifty ended in another state."}, "notes": ["A learned potential took the relaxation's first steps, and DFT finished it. No distortion of lower symmetry was looked for, except any that an order of spins or orbitals brings, so the crystal may be unstable against one.", "The hull is built from a list of measured and predicted phases of these elements, in the same method. Most of those were relaxed by a learned potential and then loosely by DFT, which in a few left the potential's cell as it was.", "In our tests the cohesive energies of 22 transition metals missed by 0.4 eV per atom on average, and a compound carries its elements' errors in proportion.", "The states at the Fermi level are averaged over about 0.1 eV.", "A label such as Y1 counts that element's sites, in the structure's order.", "The formation energy is relative to hcp Y (ferromagnetic in r²SCAN, unlike the real metal; the moments lower that metal by about 40 meV per Y atom), ferromagnetic fcc Co (lower in r²SCAN than its usual form) and fcc Cu.", "Our list of phases has no other structure of this formula, so none was compared.", "r²SCAN puts the magnetic metals Cr, Fe and Co too low in energy beside many of their compounds, so one that has been made can seem unstable, most of all where that element is among its competing phases. In our tests, the formation energies of CoSb, Co₂P, Zr₂Co, HfCo₂, FeGe, FeSi and Cr₃Si lay about 0.1 to 0.2 eV per atom above measured ones, but those of Pt's alloys with Cr or Fe (CrPt₃, FePt, FePt₃ and Fe₃Pt) lay about as far below.", "r²SCAN can give a metal moments that are too large, or that the real one lacks, and can choose the wrong order."], "structure": {"cell": {"a": 4.901, "c": 25.665}, "sites": [["Y", "3a", 0, 0, 0], ["Y", "6c", 0, 0, 0.1382], ["Co", "3b", 0, 0, 0.5], ["Co", "18h", 0.1682, 0.8318, 0.2528], ["Cu", "6c", 0, 0, 0.3324]], "relaxed_in": "r²SCAN", "before_relaxation": {"source": "a calculated one from the Alexandria database", "space_group": "R-3m", "cell": {"a": 4.974, "c": 24.876}, "sites": [["Y", "3a", 0, 0, 0], ["Y", "6c", 0, 0, 0.1394], ["Co", "3b", 0, 0, 0.5], ["Co", "18h", 0.1665, 0.8335, 0.2506], ["Cu", "6c", 0, 0, 0.3335]]}}, "values": {"formation_energy_eV_per_atom": -0.112, "energy_above_hull_meV_per_atom": 38, "cohesive_energy_eV_per_atom": 4.55, "band_gap_eV": 0.0, "states_at_fermi_level_per_eV_per_atom": 0.47, "unenhanced_sommerfeld_coefficient_mJ_per_K2_per_mol_of_atoms": 1.11, "density_g_per_cm3": 7.53, "volume_Å3_per_atom": 14.83, "magnetic_order": "ferromagnetic", "kind_of_order_is_decided_in_this_method": true, "net_moment_μB_per_formula_unit": 8.77, "dimensions_of_bonding": 3, "is_polar": false, "nearest_neighbours_Å": {"Co–Co": 2.43, "Co–Cu": 2.49, "Y–Cu": 2.83, "Y–Co": 2.86}, "neighbours": {"Y1": "6 Cu at 2.83 Å, 12 Co at 3.21 Å and 2 Y at 3.55 Å", "Y2": "12 Co (6 at 2.86, 3 at 2.92 and 3 at 3.27 Å) and 4 Y (3 at 3.19 and 1 at 3.55 Å)", "Co1": "6 Co at 2.62 Å and 6 Y at 2.92 Å [icosahedron]", "Co2": "5 Co (2 at 2.43, 2 at 2.47 and 1 at 2.62 Å), 2 Cu at 2.49 and 2.52 Å and 5 Y (2 at 2.86, 2 at 3.21 and 1 at 3.27 Å) [icosahedron]", "Cu": "6 Co (3 at 2.49 and 3 at 2.52 Å), 3 Y at 2.83 Å and 3 Cu at 2.83 Å"}, "lowest_mixture_of_other_formulas": [{"formula": "Y3Co8", "space_group": "Im-3m", "share_of_atoms": 0.55, "formation_energy_eV_per_atom": -0.14, "structure_is_by_analogy": true}, {"formula": "YCu2", "space_group": "Imma", "share_of_atoms": 0.25, "formation_energy_eV_per_atom": -0.244, "structure_is_from": "the Materials Project"}, {"formula": "YCo11", "space_group": "I4_1/amd", "share_of_atoms": 0.2, "formation_energy_eV_per_atom": -0.06, "structure_is_from": "our own calculations"}], "energy_above_that_mixture_meV_per_atom": 38}, "notes_on_the_results": {"notes": ["The relaxed crystal is itself among the listed phases, one from Alexandria."]}, "run_times": {"relaxation_and_ground_state": ["The learned potential PET-OMat, first guess at the structure, which DFT may not use (12 atoms): 10 s on 4 vCPUs (AMD EPYC).", "r²SCAN single point, 5 runs (12 atoms): from 12 s (256 k-points, light settings) to 27 s (256 k-points, spin-polarised, light settings) on 4 vCPUs, summing to 1.7 min.", "r²SCAN single point, 13 runs (spin-polarised): from 12 s (12 atoms, 512 k-points) to 62 s (24 atoms, 128 k-points, light settings) on 16 vCPUs, summing to 7.3 min.", "r²SCAN relaxation, 3 runs (256 k-points, spin-polarised): from 23 s (12 atoms, 8 steps) to 60 s (24 atoms, 4 steps) on 16 vCPUs (AMD EPYC), summing to 1.9 min.", "r²SCAN single point with band energies (12 atoms, 512 k-points, bands at 150 k-points, spin-polarised): 25 s on 16 vCPUs (AMD EPYC).", "Together these used 2.7 vCPU-hours."]}}